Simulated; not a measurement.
{"formula": "La2MgTiO6", "space_group": "P2_1/c", "property": "relaxed structure and ground state", "method": {"name": "r²SCANh", "program": "dft", "in_general": "The crystal is relaxed with density functional theory in a plane-wave PAW code, using r²SCANh, a hybrid of r²SCAN with a tenth of exact exchange, with spin. DFT starts from a learned potential's guess (PET-MAD or PET-OMat) where that lies near the starting structure, and from the starting structure too where the guess goes far. A few collinear magnetic orders are tried wherever a moment survives, and the relaxation keeps the starting symmetry unless such an order lowers it. All this is at 0 K, for perfectly ordered crystals, without zero-point energy, spin–orbit coupling, a Hubbard U or long-range dispersion forces. Here r²SCAN relaxes each crystal first and searches its magnetic orders. r²SCANh then relaxes it again on a coarser k-mesh, and its energy is corrected to the usual mesh by the change that r²SCAN shows between the two. That leaves an error of about 2 meV per atom in an insulator, and up to 20 in a metal. Where both functionals give a crystal no moments and a gap of over 0.15 eV, and r²SCAN shows that the coarser mesh displaces its structure, that is corrected in the same way."}, "structure": {"cell": {"a": 5.547, "b": 5.575, "c": 9.604, "beta": 125.2}, "sites": [["La", "4e", 0.2562, 0.032, 0.7495], ["Mg", "2a", 0, 0, 0], ["Ti", "2d", 0.5, 0, 0.5], ["O", "4e", 0.1804, 0.017, 0.2573], ["O", "4e", 0.2636, 0.7087, 0.04], ["O", "4e", 0.3336, 0.2217, 0.0417]], "relaxed_in": "r²SCANh", "starting_structure": "a measured one from the Crystallography Open Database", "before_relaxation": {"space_group": "P2_1/c", "cell": {"a": 5.547, "b": 5.562, "c": 9.603, "beta": 125.24}, "sites": [["La", "4e", 0.2562, 0.0296, 0.7504], ["Mg", "2a", 0, 0, 0], ["Ti", "2d", 0.5, 0, 0.5], ["O", "4e", 0.1819, 0.0136, 0.2556], ["O", "4e", 0.2623, 0.7013, 0.0328], ["O", "4e", 0.3345, 0.2379, 0.0552]]}}, "values": {"volume_Å3_per_atom": 12.14, "density_g_per_cm3": 6.1, "band_gap_eV": 4.64, "least_direct_gap_eV": 4.64, "magnetic_order": "none"}, "measured": ["Measured at an unlisted temperature: a = 5.547 Å, b = 5.562 Å, c = 9.603 Å and β = 125.24° (Lee et al., Journal of Materials Science. Letters 19, 131, 2000; COD 1521493). The relaxed volume is 0.3% larger. In the measured cell, the relaxed fractional coordinates put every atom within 0.16 Å of its measured place."], "notes_on_the_results": {"notes": ["Relaxed La₂MgTiO₆: space group P2_1/c, 20 atoms in the primitive cell, 12.14 Å³ per atom, 6.10 g/cm³", "Neighbours: La has 10 O at 2.40 to 3.17 Å [2 more O at 3.30 to 3.31 Å]. Mg has 6 O (2 at 2.06 and 4 at 2.07 Å) [MgO₆ octahedron]. Ti has 6 O (2 at 1.95 and 4 at 1.96 Å) [TiO₆ octahedron]. O1 has 1 Ti at 1.96 Å, 1 Mg at 2.07 Å and 4 La (2 at 2.40 to 2.56 and 2 at 3.10 to 3.17 Å). O2 has 1 Ti at 1.95 Å, 1 Mg at 2.07 Å and 3 La (1 at 2.44, 1 at 2.66 and 1 at 2.79 Å). O3 has 1 Ti at 1.96 Å, 1 Mg at 2.06 Å and 3 La (1 at 2.44, 1 at 2.65 and 1 at 2.79 Å). The shortest La–Mg distance is 3.26 Å, La–Ti 3.27 Å, La–La 3.88 Å and Mg–Ti 3.92 Å.", "Formation energy: −3.601 eV per atom, from double hcp La (space group P6_3/mmc), hcp Mg (space group P6_3/mmc), hcp Ti (space group P6_3/mmc) and O₂ molecules.", "Magnetism: no moments.", "r²SCAN had relaxed the crystal to 12.21 Å³ per atom.", "Band gap (r²SCANh): 4.64 eV, direct, at Γ. On this structure r²SCAN's gap is 3.72 eV, and direct."]}, "run_times": {"this_calculation": ["r²SCAN single point, 2 runs (20 atoms): 5 s (18 k-points) and 57 s (36 k-points, spin-polarised) on 4 vCPUs.", "r²SCAN single point, 2 runs (20 atoms, 150 k-points): 6 to 7 s each on 16 vCPUs (AMD EPYC).", "r²SCAN relaxation (20 atoms, 36 k-points, 7 steps): 77 s on 4 vCPUs (Intel Xeon 6975P-C).", "r²SCANh relaxation (20 atoms, 18 k-points, 6 steps): 2.7 min on 16 vCPUs (AMD EPYC).", "r²SCAN single point with band energies (20 atoms, 36 k-points, bands at 91 k-points): 15 s on 16 vCPUs (AMD EPYC).", "r²SCAN single point with band energies (20 atoms, 36 k-points, bands at 15 k-points): 11 s on 4 vCPUs (AMD EPYC).", "r²SCANh single point with band energies (20 atoms, 24 k-points, bands at 3 k-points): 2.1 min on 16 vCPUs (Intel Xeon).", "Together these used 94 vCPU-minutes."]}}